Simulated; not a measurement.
{"formula": "Y2RuIn", "space_group": "P4/mmm", "property": "orbital make-up of the electronic states", "method": {"name": "r²SCAN, with Löwdin's projections of the states", "program": "our DFT code", "known_error": "In our tests on 61 crystals, our DFT code and VASP agreed within 0.05 eV on a centre and 1 point on a share nine times in ten, but another choice of orbitals often changes a share by 10 to 60% of itself, and typically moves a centre by 0.1 eV, or by 0.3 for an early metal's d and 0.7 for a metal's p."}, "notes": ["Our DFT code projects the states on free atoms' orbitals, made orthogonal by Löwdin's method, and our own script averages over energy, so counts and shares are approximate.", "A shell's centre is the mean energy of the middle 80% of its filled states, over all its element's atoms, and its marks are the means around their 10% and 90% points. Its count includes its share of the bonds, so a formally empty shell has one too.", "Energies are from the Fermi level, and states are counted down to −12 eV, or −17 for Y 4d, In 5s and In 5p. A shell may have gaps between its marks, so its centre is a mean and needn't be a level. Weight in a distant band can pull a mark far out, and the centre too.", "Densities of states are of both spins, and are converged to about 5%, except beside narrow peaks and in dips. Those at the Fermi level are averaged over about 0.1 eV, so beside a steep edge they take in its tail.", "The rest of the states lies in shells that aren't named, such as most elements' outer s, or in no orbital, as between the atoms. Most metals' empty p shells aren't projected on, so their neighbours' counts and shares take in part of that weight.", "The d shell of Y is wide enough to take in part of the neighbours' states, so its weight in the filled states and at the Fermi level can be too high.", "These states are calculated without spin–orbit coupling, which would split In 5p."], "values": {"filled_shells": {"Y 4d": {"electrons_per_atom": 2.0, "centre_eV": -1.88, "lower_mark_eV": -4.1, "upper_mark_eV": -0.4}, "Ru 4d": {"electrons_per_atom": 7.4, "centre_eV": -1.75, "lower_mark_eV": -2.7, "upper_mark_eV": -0.9}, "In 5s": {"electrons_per_atom": 1.2, "centre_eV": -5.66, "lower_mark_eV": -7.3, "upper_mark_eV": -2.7}, "In 5p": {"electrons_per_atom": 2.2, "centre_eV": -2.01, "lower_mark_eV": -5.2, "upper_mark_eV": -0.4}}, "states_at_the_fermi_level_per_eV_per_atom": 0.4, "mean_states_per_eV_per_atom_in_ranges_from_the_fermi_level": {"−1.5 to 0 eV": 0.9, "−0.3 to 0 eV": 0.52, "0 to 0.3 eV": 0.32, "0 to 1.5 eV": 0.54}, "shares_at_the_fermi_level_percent": {"Y 4d": 45, "In 5p": 25, "Ru 4d": 20, "In 5s": 1, "the rest": 9}, "states_at_the_fermi_level_per_eV_per_atom_of_its_element": {"Y 4d": 0.36, "Ru 4d": 0.32, "In 5s": 0.019, "In 5p": 0.4}}, "structure": {"cell": {"a": 3.489, "c": 7.617}, "sites": [["Y", "2g", 0, 0, 0.2139], ["Ru", "1c", 0.5, 0.5, 0], ["In", "1d", 0.5, 0.5, 0.5]], "relaxed_in": "r²SCAN", "starting_structure": "a calculated one, made by putting other elements into a structure from the Materials Project or the Crystallography Open Database and relaxing it with the learned potential PET-OMat"}, "ground_state": {"method": "r²SCAN", "program": "our DFT code", "energy_above_hull_meV_per_atom": 0, "magnetic_order": "none"}, "notes_on_the_results": {"notes": ["Within 1.5 eV of the Fermi level the density of states, per eV and atom and averaged over about 0.1 eV, is highest (1.87) at the lower end of that range. Within 1.5 eV of the Fermi level it is lowest (0.30) at +0.20 eV."]}, "run_times": {"this_property": ["Our DFT code, r²SCAN single point with density of states (4 atoms, 500 k-points, 3,249-point k-mesh for the density of states): 24 s on 4 vCPUs (AMD EPYC)."]}}